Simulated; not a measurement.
{"material": "amorphous SiO₂/largely crystalline HfO₂ with an oxide layer of 75% Ac and 25% Mg", "family": "dipole layers between amorphous silica and largely crystalline hafnia", "design": {"dopant": "Mg", "codopant": "Ac", "share": 75}, "added_cations_1e14_per_cm2": {"Ac": 5.44, "Mg": 1.81}, "method": "Learned potentials made this structure. NEP89 quenched the two films, and PET-MAD relaxed them, and then, with every mass set to 25 u, melted the middle of the stack at 5000 K, held it at 3200 K for 4.5 ps, cooled it to 1400 K in 9 ps and then to 100 K, and relaxed it. r²SCAN at 500 eV (PAW, Γ point, dipole correction) then relaxed it for up to 12 steps, towards 0.12 eV/Å. Atoms tagged 0 stayed where the potentials put them, and those tagged 2 moved as one body. The undoped stacks' and crystalline oxides' values were calculated beforehand in the DFT code, with the same PAW files. A threshold shift is the vacuum step of a blank, which is the same stack with a layer of HfO₂, less this stack's.", "check_against_measurements": "This method missed its check: for six elements, differences between mean shifts were 0.32 V off, where 0.25 was allowed and predicting no change gives 0.44. That supports a large change's direction, and not its size. The other quantities are unchecked. No measured shift was compared for Ac.", "limits": "There is no silicon channel, gate metal or fixed charge, and the layer was put at the interface by hand. The potentials have no explicit long-range electrostatics. PET-MAD's energies favour large dipoles more than r²SCAN's do, so it probably exaggerates differences between layers. The slab's free faces can set its gap. The melt's height is fixed by an assumed volume for each oxide, which the added thickness mostly repeats.", "note": "This is one small glass. Its step scatters from glass to glass by 0.6 to 1.2 V, depending on the layer, so only the mean of many is a prediction. A state's shares are as the DFT code divides it among the atoms, and another division would give other shares.", "zero_of_the_shifts": "The blank only adds HfO₂ to HfO₂, which should shift nothing, yet its vacuum step lies 0.26 ± 0.05 V from that of the stack with no layer, for an unknown cause. So the zero of these shifts is unsure by about that much, and those from the blank were mostly more negative than the measured ones.", "threshold_shift_of_all_cells_V": {"mean": -0.437, "standard_error": 0.076, "cells": 127, "mean_from_the_stack_with_no_layer": -0.168}, "r2SCAN": {"vacuum_step_hafnia_less_silica_eV": -2.431, "slab_gap_eV": 3.79, "highest_filled_state_shares": {"O": 0.94, "Si": 0.04, "Hf": 0.0, "Mg": 0.0, "Ac": 0.02}, "lowest_empty_state_shares": {"O": 0.41, "Si": 0.0, "Hf": 0.57, "Mg": 0.0, "Ac": 0.01}, "threshold_shift_V": 0.487, "largest_force_left_eV_per_angstrom": 0.103, "dopants": {"Ac": {"effective_coordination_number": 5.5, "oxygen_bond_angstrom": 2.506, "share_of_its_oxygens_on_Si": 0.63, "share_of_its_oxygens_on_Hf": 0.43}, "Mg": {"effective_coordination_number": 4.24, "oxygen_bond_angstrom": 2.028, "share_of_its_oxygens_on_Si": 0.33, "share_of_its_oxygens_on_Hf": 0.78}}, "Si_O_Si_bridges": 38, "oxygens_on_one_Si": 20, "O_O_bonds": 0}, "structure_from_the_learned_potentials": {"cell_angstrom": [10.5, 10.5, 30.0], "elements": "O O O O O Si Si O Si Si Si Si O O O O O O Si O O O Si O Si Si O Si Si O O O O O O Si O O O O Si O O O O Si Si Si O O O Si Si Si O O O O O O O Si O O O Si O O Si Si O O Hf Hf O Hf Hf O Hf O O O O O Hf O O O O Hf O O Hf Hf Hf Hf Hf O Hf O O Hf Hf O O O O O O O O Hf O O Hf O Hf O O O O O Hf O O Hf O O O O O Hf O O O O Hf O Hf O O O Hf O Mg O O Mg O Ac Ac O Ac O O Ac O O O O Ac O Ac", "tags": "1110001010101101001111000100110001011100111010110101001111011100011100002121211222111211111221211111222121112222222222212111111221222111211212221111111111111111111", "positions_angstrom": [[7.309, 0.761, 9.994], [1.337, 7.73, 10.185], [10.439, 8.967, 13.044], [3.056, 2.138, 5.546], [9.836, 2.84, 7.838], [6.588, 8.017, 8.795], [1.35, 4.944, 12.825], [6.633, 6.939, 7.591], [2.791, 8.236, 9.623], [5.746, 5.693, 7.103], [7.907, 3.743, 12.158], [9.728, 3.36, 6.284], [9.189, 9.783, 10.864], [9.88, 2.508, 14.517], [7.892, 8.933, 8.641], [2.503, 0.072, 12.297], [4.562, 0.267, 6.713], [6.863, 2.815, 7.779], [7.91, 6.718, 11.186], [4.543, 1.224, 14.314], [6.812, 2.445, 12.154], [6.712, 7.298, 10.245], [1.737, 2.535, 6.379], [1.404, 1.349, 7.456], [3.181, 6.99, 6.959], [0.431, 6.345, 10.199], [0.522, 5.616, 8.788], [4.098, 9.515, 7.58], [8.978, 9.228, 12.422], [9.29, 4.096, 20.917], [2.936, 9.624, 8.731], [5.341, 8.984, 8.469], [10.031, 4.957, 6.409], [1.747, 7.826, 16.656], [1.696, 6.51, 6.558], [4.679, 10.175, 14.691], [3.682, 8.602, 10.956], [3.958, 6.459, 15.611], [3.284, 7.019, 8.593], [5.412, 4.876, 8.464], [0.389, 7.964, 17.486], [0.589, 1.618, 9.915], [7.461, 5.202, 11.577], [1.871, 3.975, 7.148], [7.957, 4.006, 13.802], [6.883, 3.196, 6.184], [5.21, 5.409, 15.51], [9.434, 4.107, 14.529], [3.531, 8.483, 6.457], [10.433, 5.054, 13.683], [0.426, 2.668, 5.424], [3.919, 9.938, 11.896], [5.512, 3.273, 8.579], [0.095, 1.511, 8.411], [9.373, 6.714, 10.49], [8.076, 7.806, 12.434], [2.291, 6.113, 13.352], [1.937, 3.429, 13.001], [6.562, 4.777, 6.054], [5.095, 0.453, 11.396], [8.246, 10.329, 13.344], [8.469, 10.23, 9.436], [9.449, 0.382, 8.313], [4.343, 6.039, 6.379], [8.344, 2.953, 5.576], [6.205, 1.526, 10.898], [5.491, 2.714, 10.072], [4.452, 9.246, 13.323], [0.892, 5.282, 7.249], [4.426, 1.811, 6.337], [4.299, 2.592, 7.76], [5.72, 2.302, 5.489], [7.473, 1.731, 24.146], [0.546, 2.805, 20.472], [2.22, 0.588, 24.566], [0.445, 7.946, 20.529], [3.972, 1.738, 24.146], [8.871, 0.948, 17.202], [9.173, 5.376, 19.284], [2.217, 5.842, 24.574], [0.469, 2.991, 22.567], [9.22, 8.281, 24.515], [5.696, 9.301, 20.796], [8.998, 1.617, 20.168], [4.0, 2.702, 20.441], [5.724, 0.588, 24.569], [0.43, 4.121, 18.89], [4.733, 3.929, 15.012], [2.162, 9.394, 20.903], [7.406, 2.806, 20.517], [2.2, 4.044, 20.892], [0.467, 5.517, 22.759], [3.967, 6.992, 24.144], [2.265, 0.172, 19.33], [9.22, 9.649, 23.037], [5.784, 5.407, 19.125], [7.442, 8.053, 20.418], [5.673, 4.158, 20.868], [4.335, 3.088, 17.04], [7.765, 9.353, 18.88], [9.217, 5.84, 24.576], [0.469, 1.734, 24.147], [5.721, 9.652, 23.041], [5.807, 1.676, 20.178], [5.719, 5.844, 24.573], [2.293, 1.554, 20.785], [5.695, 6.831, 20.581], [9.384, 4.517, 16.08], [7.472, 0.266, 22.748], [5.719, 3.03, 24.521], [9.22, 3.026, 24.529], [2.219, 9.655, 23.037], [2.216, 8.283, 24.509], [0.469, 8.243, 22.556], [7.47, 6.988, 24.146], [0.469, 0.27, 22.751], [9.219, 4.398, 23.054], [7.479, 2.989, 22.568], [5.716, 8.284, 24.515], [6.448, 6.099, 14.818], [3.97, 8.244, 22.557], [3.931, 6.578, 18.742], [3.871, 7.812, 17.067], [2.155, 6.885, 20.585], [3.65, 1.474, 18.58], [9.343, 0.09, 18.911], [5.878, 1.932, 16.849], [7.474, 8.238, 22.559], [3.969, 5.516, 22.76], [5.509, 4.935, 17.088], [3.973, 0.27, 22.753], [5.72, 4.404, 23.051], [2.221, 3.029, 24.521], [5.778, 8.168, 17.152], [0.202, 6.751, 18.587], [9.248, 6.79, 20.722], [0.468, 6.99, 24.143], [7.528, 4.078, 18.983], [3.962, 7.948, 20.451], [9.218, 0.583, 24.567], [9.36, 9.385, 20.854], [7.472, 5.516, 22.76], [2.217, 4.402, 23.05], [3.971, 2.991, 22.564], [3.351, 2.792, 14.207], [3.627, 9.508, 15.741], [9.636, 8.262, 16.586], [2.323, 5.332, 19.381], [2.616, 2.724, 16.102], [7.555, 7.972, 15.467], [0.301, 2.654, 16.792], [6.192, 9.987, 15.26], [1.966, 8.238, 13.994], [3.965, 4.013, 18.879], [0.978, 5.281, 11.281], [7.277, 1.616, 14.812], [9.26, 3.157, 11.63], [0.575, 9.218, 18.67], [3.623, 9.186, 18.762], [0.654, 1.316, 18.871], [5.765, 10.489, 18.248], [7.529, 6.574, 18.862], [0.406, 1.518, 12.118]]}, "structure_after_r2SCAN": {"cell_angstrom": [10.5, 10.5, 30.0], "elements": "O O O O O Si Si O Si Si Si Si O O O O O O Si O O O Si O Si Si O Si Si O O O O O O Si O O O O Si O O O O Si Si Si O O O Si Si Si O O O O O O O Si O O O Si O O Si Si O O Hf Hf O Hf Hf O Hf O O O O O Hf O O O O Hf O O Hf Hf Hf Hf Hf O Hf O O Hf Hf O O O O O O O O Hf O O Hf O Hf O O O O O Hf O O Hf O O O O O Hf O O O O Hf O Hf O O O Hf O Mg O O Mg O Ac Ac O Ac O O Ac O O O O Ac O Ac", "tags": "1110001010101101001111000100110001011100111010110101001111011100011100002121211222111211111221211111222121112222222222212111111221222111211212221111111111111111111", "positions_angstrom": [[7.321, 0.763, 9.962], [1.343, 7.742, 10.172], [10.498, 8.916, 12.986], [3.056, 2.138, 5.546], [9.836, 2.84, 7.838], [6.588, 8.017, 8.795], [1.432, 4.888, 12.769], [6.633, 6.939, 7.591], [2.802, 8.235, 9.621], [5.746, 5.693, 7.103], [7.989, 3.72, 12.109], [9.728, 3.36, 6.284], [9.198, 9.767, 10.843], [9.966, 2.456, 14.441], [7.892, 8.933, 8.641], [2.586, -0.02, 12.358], [4.562, 0.267, 6.713], [6.863, 2.815, 7.779], [7.928, 6.688, 11.154], [4.619, 1.188, 14.264], [6.865, 2.434, 12.115], [6.716, 7.289, 10.24], [1.737, 2.535, 6.379], [1.404, 1.349, 7.456], [3.181, 6.99, 6.959], [0.442, 6.355, 10.189], [0.522, 5.616, 8.788], [4.098, 9.515, 7.58], [9.031, 9.176, 12.384], [9.45, 3.988, 20.82], [2.936, 9.624, 8.731], [5.341, 8.984, 8.469], [10.031, 4.957, 6.409], [1.886, 7.717, 16.568], [1.696, 6.51, 6.558], [4.766, 10.142, 14.658], [3.725, 8.568, 10.94], [4.069, 6.387, 15.52], [3.284, 7.019, 8.593], [5.412, 4.876, 8.464], [0.521, 7.872, 17.379], [0.622, 1.59, 9.897], [7.502, 5.165, 11.525], [1.871, 3.975, 7.148], [8.06, 3.988, 13.753], [6.883, 3.196, 6.184], [5.338, 5.365, 15.392], [9.538, 4.061, 14.486], [3.531, 8.483, 6.457], [10.54, 5.028, 13.672], [0.426, 2.668, 5.424], [3.998, 9.89, 11.894], [5.512, 3.273, 8.579], [0.095, 1.511, 8.411], [9.381, 6.725, 10.444], [8.121, 7.757, 12.412], [2.442, 5.995, 13.295], [1.993, 3.362, 12.9], [6.562, 4.777, 6.054], [5.131, 0.434, 11.36], [8.286, 10.239, 13.343], [8.477, 10.225, 9.426], [9.449, 0.382, 8.313], [4.343, 6.039, 6.379], [8.344, 2.953, 5.576], [6.228, 1.522, 10.875], [5.493, 2.708, 10.067], [4.604, 9.2, 13.291], [0.892, 5.282, 7.249], [4.426, 1.811, 6.337], [4.299, 2.592, 7.76], [5.72, 2.302, 5.489], [7.645, 1.583, 24.041], [0.706, 2.68, 20.365], [2.392, 0.439, 24.46], [0.602, 7.823, 20.408], [4.144, 1.59, 24.04], [8.971, 0.848, 17.195], [9.329, 5.262, 19.166], [2.389, 5.693, 24.468], [0.641, 2.843, 22.462], [9.392, 8.133, 24.41], [5.851, 9.164, 20.735], [9.182, 1.508, 20.121], [4.184, 2.575, 20.317], [5.896, 0.439, 24.464], [0.592, 4.006, 18.806], [4.861, 3.877, 14.907], [2.331, 9.279, 20.81], [7.576, 2.689, 20.402], [2.371, 3.927, 20.799], [0.639, 5.368, 22.654], [4.139, 6.843, 24.038], [2.44, 0.074, 19.237], [9.392, 9.5, 22.932], [5.949, 5.299, 18.995], [7.586, 7.922, 20.308], [5.849, 4.04, 20.775], [4.458, 3.043, 16.908], [7.91, 9.251, 18.839], [9.389, 5.691, 24.471], [0.641, 1.586, 24.041], [5.893, 9.504, 22.935], [5.983, 1.56, 20.087], [5.891, 5.695, 24.468], [2.47, 1.436, 20.707], [5.842, 6.707, 20.464], [9.487, 4.427, 16.052], [7.644, 0.118, 22.643], [5.891, 2.881, 24.415], [9.392, 2.878, 24.424], [2.391, 9.507, 22.932], [2.388, 8.134, 24.404], [0.641, 8.094, 22.451], [7.642, 6.84, 24.04], [0.641, 0.121, 22.646], [9.391, 4.25, 22.949], [7.651, 2.841, 22.462], [5.888, 8.135, 24.41], [6.568, 6.062, 14.703], [4.142, 8.095, 22.452], [4.068, 6.478, 18.653], [4.007, 7.725, 16.973], [2.304, 6.768, 20.497], [3.807, 1.38, 18.5], [9.498, -0.029, 18.845], [6.011, 1.926, 16.779], [7.646, 8.09, 22.454], [4.141, 5.367, 22.655], [5.638, 4.886, 16.977], [4.145, 0.121, 22.648], [5.892, 4.255, 22.946], [2.393, 2.88, 24.416], [5.908, 8.065, 17.058], [0.323, 6.655, 18.474], [9.416, 6.665, 20.628], [0.64, 6.842, 24.038], [7.688, 3.959, 18.87], [4.118, 7.839, 20.335], [9.39, 0.434, 24.462], [9.551, 9.265, 20.778], [7.644, 5.367, 22.654], [2.389, 4.254, 22.944], [4.143, 2.843, 22.458], [3.437, 2.772, 14.102], [3.722, 9.466, 15.712], [9.779, 8.22, 16.479], [2.498, 5.213, 19.291], [2.72, 2.668, 16.01], [7.693, 7.987, 15.269], [0.41, 2.528, 16.703], [6.262, 9.996, 15.284], [2.076, 8.14, 13.916], [4.144, 3.916, 18.79], [0.994, 5.305, 11.263], [7.321, 1.628, 14.692], [9.331, 3.122, 11.582], [0.733, 9.108, 18.571], [3.794, 9.092, 18.68], [0.809, 1.196, 18.807], [5.936, 10.4, 18.071], [7.689, 6.461, 18.776], [0.478, 1.406, 12.11]]}, "run_times": ["melt and quench of 2 cells with the learned potential PET-MAD, 64 runs (163 atoms): 2,132 to 4,833 s each on 4 vCPUs (AMD EPYC, Intel Xeon).", "r²SCAN relaxation, 127 runs (163 atoms): 269 to 2,180 s each on 16 vCPUs (AMD EPYC, Intel Xeon).", "HSE06 single point, 4 runs (163 atoms): 701 to 1,604 s each on 16 vCPUs (AMD EPYC, Intel Xeon)."]}